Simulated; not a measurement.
{"formula": "ZrNb3Co8", "space_group": "P3m1", "property": "electric field gradients and quadrupole couplings", "method": {"name": "r²SCAN", "program": "dft", "known_error": "In our tests on 74 crystals, none a known magnet or with a U, 83 quadrupole couplings lay typically 10% from the measured ones, but small ones can be far off, and in four salts with nearly degenerate d orbitals Fe's Mössbauer splittings were mostly 1.6 to 3 times too large."}, "notes": ["The gradients are for atoms at rest. Vzz is the tensor's principal value of largest size. A coupling is the size of eQVzz/h, for the isotope's tabulated quadrupole moment Q (Stone, IAEA, INDC(NDS)-0833, 2021). A site's number counts its element's sites in the structure's order.", "The gradients are those of the magnetic state, whose order, uneven filling of the orbitals or slight distortion can give a site a gradient or an asymmetry that the structure's symmetry forbids. Where it makes a site's atoms differ, the largest is given. An NQR line leaves out the hyperfine field of that order, which would split it.", "The remaining notes are on the crystal's structure and ground state.", "r²SCAN puts the magnetic metals Cr, Fe and Co too low in energy beside many of their compounds, so one that has been made can seem unstable, most of all where that element is among its competing phases.", "r²SCAN can give a metal moments that are too large, or that the real one lacks, and can choose the wrong order."], "caution": "Some of these results are doubtful; see the notes after them.", "structure": {"cell": {"a": 4.823, "c": 7.889}, "sites": [["Zr", "1a", 0, 0, 0], ["Nb", "1a", 0, 0, 0.3878], ["Nb", "1b", "1/3", "2/3", 0.4889], ["Nb", "1b", "1/3", "2/3", 0.8573], ["Co", "1c", "2/3", "1/3", 0.4387], ["Co", "1c", "2/3", "1/3", 0.9411], ["Co", "3d", 0.4977, 0.5023, 0.186], ["Co", "3d", 0.8358, 0.1642, 0.6868]], "relaxed_in": "r²SCAN", "starting_structure": "a calculated one from the Alexandria database"}, "values": {"sites": {"Zr": {"Vzz_1e21_V_per_m2": 0.35, "asymmetry": 0.0, "isotope": "91Zr", "quadrupole_coupling_size_MHz": 1.51, "highest_NQR_line_MHz": 0.453}, "Nb1": {"Vzz_1e21_V_per_m2": 3.29, "asymmetry": 0.0, "Vzz_axis": "along c", "isotope": "93Nb", "quadrupole_coupling_size_MHz": 25.4, "highest_NQR_line_MHz": 4.24}, "Nb2": {"Vzz_1e21_V_per_m2": -1.43, "asymmetry": 0.0, "Vzz_axis": "along c (towards a neighbouring Nb)", "isotope": "93Nb", "quadrupole_coupling_size_MHz": 11.0, "highest_NQR_line_MHz": 1.84}, "Nb3": {"Vzz_1e21_V_per_m2": -2.16, "asymmetry": 0.0, "Vzz_axis": "along c (towards a neighbouring Nb)", "isotope": "93Nb", "quadrupole_coupling_size_MHz": 16.7, "highest_NQR_line_MHz": 2.78}, "Co1": {"Vzz_1e21_V_per_m2": -3.32, "asymmetry": 0.0, "isotope": "59Co", "quadrupole_coupling_size_MHz": 33.7, "highest_NQR_line_MHz": 7.23}, "Co2": {"Vzz_1e21_V_per_m2": -3.32, "asymmetry": 0.0, "isotope": "59Co", "quadrupole_coupling_size_MHz": 33.8, "highest_NQR_line_MHz": 7.24}, "Co3": {"Vzz_1e21_V_per_m2": -4.0, "asymmetry": 0.16, "isotope": "59Co", "quadrupole_coupling_size_MHz": 40.6, "highest_NQR_line_MHz": 8.67}, "Co4": {"Vzz_1e21_V_per_m2": -2.78, "asymmetry": 0.7, "isotope": "59Co", "quadrupole_coupling_size_MHz": 28.2, "highest_NQR_line_MHz": 5.73}}}, "ground_state": {"method": "r²SCAN", "program": "dft", "energy_above_hull_meV_per_atom": 53, "magnetic_order": "ferromagnetic"}, "notes_on_the_results": {"notes": ["By Löwdin's projections, Nb1's d orbitals hold 4.48 electrons, and dxy + dx²−y² − (dxz + dyz)/2 − dz² is +0.08, with z along the axis of Vzz; Nb2's d orbitals hold 4.48 electrons, and dxy + dx²−y² − (dxz + dyz)/2 − dz² is −0.03, with z along the axis of Vzz; Nb3's d orbitals hold 4.46 electrons, and dxy + dx²−y² − (dxz + dyz)/2 − dz² is −0.07, with z along the axis of Vzz. These counts move charge from anions to cations, so they compare only between sites with like neighbours, and to about 0.03 electron. A positive imbalance makes Vzz more positive, but uneven p orbitals, which aren't counted, often outweigh it.", "At Zr, Co1, Co2, Co3 and Co4, a coarser mesh of k-points may change the gradient by up to a quarter, or by 0.04 × 10²¹ V/m² where it is small."]}, "run_times": {"this_property": ["r²SCAN single point with electric field gradients, 2 runs (12 atoms, spin-polarised): 93 s (700 k-points) and 2.1 min (1,352 k-points) on 16 vCPUs (AMD EPYC).", "r²SCAN single point (12 atoms, 800 k-points, spin-polarised): 94 s on 16 vCPUs (AMD EPYC).", "Together these used 84 vCPU-minutes."]}}